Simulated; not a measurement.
{"formula": "Ba2ZnReO6", "space_group": "Fm-3m", "property": "Bader charges", "method": {"name": "r²SCAN, with Bader's analysis of the density", "program": "our DFT code", "known_error": "In our tests on over 100 crystals, our DFT code's and VASP's mean charges of an element differed by 0.01 e in the median, and by about 0.3 e at most, in perchlorates, where our DFT code's match a calculation with all the electrons."}, "notes": ["A Bader charge is not an oxidation state: in a salt it's usually smaller, and in an alloy it also counts how the atoms share the space.", "Our own script averages the atoms' charges, and gives any maximum of the density on a bond between two like atoms of a non-metal or metalloid to those atoms.", "The values leave out spin–orbit coupling.", "The remaining notes are on the crystal's structure and ground state.", "The magnetic orders were compared without spin–orbit coupling, which is strong on Re, and can change which is lowest.", "r²SCAN can choose the wrong magnetic order, or give one to a crystal that really has none."], "caution": "The crystal's structure or ground state is in some doubt; see the notes after the results.", "structure": {"cell": {"a": 8.102}, "sites": [["Ba", "8c", 0.25, 0.25, 0.25], ["Zn", "4a", 0, 0, 0], ["Re", "4b", 0.5, 0.5, 0.5], ["O", "24e", 0.2623, 0, 0]], "relaxed_in": "r²SCAN", "starting_structure": "a calculated one from the Materials Project"}, "values": {"mean_charges_e": {"Ba": 1.6, "Zn": 1.41, "Re": 2.78, "O": -1.23}, "mean_basin_volumes_Å3": {"Ba": 21.0, "Zn": 8.7, "Re": 9.2, "O": 12.2}}, "ground_state": {"method": "r²SCAN", "program": "our DFT code", "energy_above_hull_meV_per_atom": 3, "magnetic_order": "ferromagnetic"}, "notes_on_the_results": {"notes": ["The remaining notes are on the crystal's structure and ground state.", "A distortion to a lower symmetry strains the crystal by up to 0.5% and shifts atoms by up to 0.01 Å, which is averaged out in the structure that is given.", "Without a U, the gap in r²SCAN of a compound with moments on an open d shell can be several times too narrow."]}, "run_times": {"this_property": ["Our DFT code, r²SCAN single point with Bader charges (10 atoms, 7×7×7 k-mesh, spin-polarised): 34 s on 4 vCPUs (AMD EPYC)."]}}